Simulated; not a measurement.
{"stack_from_the_bottom_up": "Ru(0001) | about 7.5 N atoms per nm² | RuAl(110)", "subject": "The electrical resistance and the adhesion of a join that holds foreign atoms, such as an etch, a precursor or the air leaves, as at the floor of a via in a chip's wiring.", "series": ["Ru(0001) | about 7.5 N atoms per nm² | another conductor (what changes is that conductor, and with it the match of the lattices)", "RuAl(110) | about 7.5 N atoms per nm² | another conductor (what changes is that conductor, and with it the match of the lattices)", "About 7.5 foreign atoms per nm² between Ru(0001) and RuAl(110) (what changes is their element)"], "method": {"structure": "Plane-wave PAW r²SCAN in our DFT code, at 0 K, with a smooth cutoff centred on 510 eV and no spin–orbit coupling. The slab has 160 atoms and 98 Å², with vacuum beyond it and a dipole correction. Its crystals share one plane lattice, at which each bulk was relaxed along the normal. Each lead's outer planes keep that bulk's spacing, and the upper ones move as one block. The rest was relaxed with 8 k-points in the plane and 0.2 eV of Gaussian smearing, without spin.", "search": "The learned potentials PET-MAD-XS and PET-MAD proposed forms, in 3,375 relaxations and short anneals. Those varied each crystal's translation and twin, the foreign atoms' places, those of a compound's unlike atoms, and the number of each lead's atoms at its face (by whole formula units), which come from or go to its bulk. The first, independent searches ended 0.12, 0.14, 0.16 and 0.16 J/m² over PET-MAD's lowest, and others went on from their forms, so a lower one may well exist. r²SCAN relaxed 13 forms, and the lowest that kept both leads' crystals whole is given. The faces, their orientation and the repeat were chosen, and the foreign atoms were kept at the join and from forming a gas's molecules, so their loss wasn't tried.", "resistance": "Landauer transmission at zero bias between two semi-infinite perfect crystals, from plane-wave PAW DFT in our DFT code, in r²SCAN, PBEsol and LAK (the meta-GGA of Lebeda, Aschebrock and Kümmel), all on one structure. The junction's potential comes from a slab of 315 atoms, with about 15 Å or more of each crystal, k-points that span 38 Å or more, a Gaussian smearing of 0.1 eV and no search for lower electronic states. Each crystal's potential comes from a bulk run of its own. The plane waves fade out smoothly around 510 eV in r²SCAN, 480 eV in PBEsol and 570 eV in LAK. The conductance per area, G, is averaged over the electrons' energies at 300 K, with the atoms at rest, and is summed over 58 inequivalent k-points in r²SCAN, on a fixed mesh of 14×8. With G₁ and G₂ the perfect crystals' ballistic conductances, the specific resistance is 1/G − (1/G₁ + 1/G₂)/2, a formula that takes the arriving electrons' directions to be randomised. 1 fΩ m² is 10⁻¹⁵ Ω m².", "adhesion": "The work of separation is the least that was found for a cut at the join, with the foreign atoms free to take any place on either face, so a fast crack may need more. The leads' atoms only relax after each such move, though that can rebuild a face. None comes from or goes to the bulk on parting, so the faces keep any vacancies of the join. The potentials relaxed 702 partings, and r²SCAN their best 6. Those came from two independent searches, whose works agreed within 0.01 J/m². They tried other places for the foreign atoms only in cuts that ran among them or within about a plane of the nearest, though then from any depth, and only relaxed the other cuts. Each half keeps the stack's plane lattice, and was shaken and relaxed by r²SCAN, with no other search for reconstructions. The energies are single points with 18 k-points and 0.15 eV of smearing, extrapolated to none, each with a search for lower electronic states, which tries other magnetic orders in r²SCAN only. PBEsol and RPBE use r²SCAN's structures, scaled evenly to their own mean volume of the two leads."}, "checks_and_errors": {"resistance": "This method missed its lab check. On sharp joins of 27 pairs of elemental metals, the main method differed from the resistances measured in cold, mostly sputtered multilayers by a factor of 1.8 on average, with 16 too high, and several off by over threefold. A magnet counted by a quarter of the sum of its two spins' resistances. Without the 4 pairs that mix most in those samples the mean factor was 1.6. Where two pairs' measurements differ by over 75%, it ordered them rightly 83% of the time. Through a layer of h-BN it was many orders of magnitude under the one measurement, whose transferred sheet may not have been in clean contact. We found no usable measurement for a conducting liner, a residue or a compound's join. As a second code, SIESTA with TBtrans repeated 88 of our smaller junctions in PBEsol, on the same structures and by the same formula. Of those, 53 had a liner or residue, and 81 were drawn at random. It gave no result on 2 more. It hadn't finished 2 more. Our DFT code's whole resistance differed from SIESTA's by a median 1.9%, and by at most 17%.", "adhesion": "Works of adhesion missed our lab check, on 12 similar pairs, nearly all with Cu. Clean cells at 0 K differed from the measurements, most of which were made hot, by 99% of their size on average (10 too high).", "our_tests_of_these_stacks": "In 12 stacks, longer leads with refined k-points moved the resistance by under 4%, but by 9% through graphene. In eight, denser k-points moved the work by under 1%. The structure is far less sure. Nearly tied forms have differed twofold in resistance. In ten such joins a repeat of 1.6 to 2 times the area, with nearly the same amount, changed the resistance by a median 11% and by up to 33%. It changed the work by a median 11% and by up to 43%, except that the weakest join's doubled. Those changes include any misses of the searches. In 12 drawn at random, a search of twice the effort from another seed ended over 0.01 J/m² lower twice and higher twice, by up to 0.09 J/m² (about 4% of a typical work). ", "limits": "A join with foreign atoms is in the lowest form that was found with the conductors' faces free to rearrange, and not as a process would leave it. Leads of one conductor are aligned or twinned, so their clean join has no ordinary grain boundary and little or no resistance, whereas two conductors' has its own. The repeat is too small for wide islands. Semilocal functionals can make an oxide or a halide conduct too well."}, "layers_in_r²SCAN": {"lower Ru": {"crystal": "hcp", "surface_cells": 15, "principal_strains_in_the_plane_percent": [2.0, 0.9], "strain_along_the_normal_percent": -0.8}, "N": {"atoms": {"N": 7}, "atoms_per_nm2": 7.2, "range_of_their_heights_A": 2.32}, "upper RuAl": {"crystal": "CsCl type", "surface_cells": 8, "principal_strains_in_the_plane_percent": [-0.9, -1.9], "strain_along_the_normal_percent": 1.0, "least_angle_between_its_closest_rows_and_those_of_the_crystal_below_deg": 0}, "atoms_added_to_the_lower_and_the_upper_lead's_perfect_face": [0, -2]}, "resistance": {"by_method": {"r²SCAN": {"specific_resistance_fOhm_m2": 1.67, "conductance_per_fOhm_m2": 0.4282, "perfect_crystal's_ballistic_conductance_per_fOhm_m2": {"lower Ru": 1.66, "upper RuAl": 1.35}, "percent_of_channels_reflected": {"lower Ru": 74.3, "upper RuAl": 68.3}, "percent_that_must_reflect_for_want_of_a_channel_at_the_same_wavevector_of_this_cell": {"lower Ru": 19.0, "upper RuAl": 0.0}, "change_in_the_resistance_on_every_other_k_point_percent": -0.1}, "PBEsol": {"specific_resistance_fOhm_m2": 1.58, "conductance_per_fOhm_m2": 0.4455, "perfect_crystal's_ballistic_conductance_per_fOhm_m2": {"lower Ru": 1.66, "upper RuAl": 1.36}, "percent_of_channels_reflected": {"lower Ru": 73.1, "upper RuAl": 67.3}, "percent_that_must_reflect_for_want_of_a_channel_at_the_same_wavevector_of_this_cell": {"lower Ru": 18.0, "upper RuAl": 0.0}, "change_in_the_resistance_on_every_other_k_point_percent": -0.3}, "LAK": {"specific_resistance_fOhm_m2": 1.77, "conductance_per_fOhm_m2": 0.4094, "perfect_crystal's_ballistic_conductance_per_fOhm_m2": {"lower Ru": 1.67, "upper RuAl": 1.34}, "percent_of_channels_reflected": {"lower Ru": 75.5, "upper RuAl": 69.5}, "percent_that_must_reflect_for_want_of_a_channel_at_the_same_wavevector_of_this_cell": {"lower Ru": 20.0, "upper RuAl": 0.0}, "change_in_the_resistance_on_every_other_k_point_percent": -0.2}}, "range_across_methods_as_percent_of_their_mean": 11.7, "what_it_adds_to_a_via_of_10_by_10_nm_in_r²SCAN_ohm": 16.7}, "adhesion": {"the weakest cut": {"work_of_separation_J_m2": {"r²SCAN": 3.15, "PBEsol": 3.45, "RPBE": 2.39}, "N_atoms_on_each_half": {"lower": 3, "upper": 4}, "outer_layers_of_each_relaxed_half_ending_at_its_face": {"lower": "15 Ru / 15 Ru / 3 N", "upper": "8 Al + 8 Ru / 1 N / 7 Al + 7 Ru / 3 N"}, "work_functions_of_the_parted_faces_in_r²SCAN_eV": {"lower half": 5.21, "upper half": 4.97}}}, "other_low_forms": [{"r²SCAN_energy_over_the_given_form_J_m2": 0.036, "r²SCAN_specific_resistance_fOhm_m2": 1.53}, {"r²SCAN_energy_over_the_given_form_J_m2": 0.045, "r²SCAN_specific_resistance_fOhm_m2": 1.65}], "with_copper_for_comparison": {"Cu(111) | about 7.5 N atoms per nm² | Cu(111)": {"specific_resistance_fOhm_m2": {"r²SCAN": 1.45, "PBEsol": 1.42, "LAK": 1.49}, "work_of_separation_J_m2": {"r²SCAN": 2.31, "PBEsol": 2.48, "RPBE": 1.54}, "notes": ["On parting, 9 Cu of the leads moved by over 1 Å (up to 2.1), and the work includes whatever that rebuilding gains."]}}, "bonds_and_charges_in_r²SCAN": {"N": {"its_atoms": {"N": {"atoms": 7, "mean_bader_charge_e": -1.37, "mean_hirshfeld_moment_muB": 0.0}}, "their_neighbours": {"N-N": {"shortest_A": 2.72}, "N-Al": {"shortest_A": 1.89, "within_2.3_A": {"for_each_atom": 1.1, "mean_A": 1.99}}, "N-Ru": {"shortest_A": 1.92, "within_2.59_A": {"for_each_atom": 4.3, "mean_A": 2.04}}}, "the_leads'_atoms_within_its_range_of_heights": {"Ru": {"atoms": 7, "mean_bader_charge_e": -0.78, "mean_hirshfeld_moment_muB": 0.0}, "Al": {"atoms": 7, "mean_bader_charge_e": 2.1, "mean_hirshfeld_moment_muB": 0.0}}, "the_leads'_atoms_that_it_touches_beyond_that_range": {"Ru": {"atoms": 15, "mean_bader_charge_e": -0.03, "mean_hirshfeld_moment_muB": 0.0}, "Al": {"atoms": 1, "mean_bader_charge_e": 2.23, "mean_hirshfeld_moment_muB": 0.0}}}, "the leads' deeper relaxed planes": {"lower Ru": {"Ru": {"atoms": 30, "mean_bader_charge_e": 0.01, "mean_hirshfeld_moment_muB": 0.0}}, "upper RuAl": {"Ru": {"atoms": 14, "mean_bader_charge_e": -2.38, "mean_hirshfeld_moment_muB": -0.02}, "Al": {"atoms": 15, "mean_bader_charge_e": 2.13, "mean_hirshfeld_moment_muB": 0.0}}}, "net_bader_charge_e_per_nm2": {"N": -9.8}}, "notes": ["From the bottom up, the repeat's layers of atoms around the N are 15 Ru / 15 Ru / 6 N / 7 Al + 7 Ru / 1 N / 8 Al + 8 Ru / 8 Al + 8 Ru, with 2.1, 1.2, 1.2, 1.0, 1.2 and 2.1 Å between their mean heights. The plane there that the fewest bonds between the leads' atoms cross has 51% as many as in the lower crystal, counting a bond as fading from 2.72 to 3.04 Å.", "r²SCAN found moments of up to 0.3 μB in the stack and 0.3 μB in the upper half, counting the slab's far faces. The other methods' single points lost them, so those moments may be an artefact of r²SCAN."], "structure": {"about": "The relaxed slab. Its first 30 atoms and its next 32 are perfect crystal, which the lower and the upper lead continue.", "cell_A": [[7.231, 0.0, 0.0], [2.4955, 13.528, 0.0], [0.0, 0.0, 33.0]], "atoms_A": [["Ru", -0.001, 0.002, 8.614], ["Ru", 2.576, 0.904, 8.614], ["Ru", 5.153, 1.805, 8.614], ["Ru", 0.499, 2.707, 8.614], ["Ru", 3.075, 3.609, 8.614], ["Ru", 5.652, 4.511, 8.614], ["Ru", 0.998, 5.413, 8.614], ["Ru", 3.574, 6.315, 8.614], ["Ru", 6.151, 7.217, 8.614], ["Ru", 1.497, 8.118, 8.614], ["Ru", 4.073, 9.02, 8.614], ["Ru", 6.65, 9.922, 8.614], ["Ru", 1.996, 10.824, 8.614], ["Ru", 4.573, 11.726, 8.614], ["Ru", 7.149, 12.628, 8.614], ["Ru", 8.702, 12.324, 6.5], ["Ru", 4.048, 13.226, 6.5], ["Ru", 4.129, 0.6, 6.5], ["Ru", 6.705, 1.501, 6.5], ["Ru", 2.051, 2.403, 6.5], ["Ru", 4.628, 3.305, 6.5], ["Ru", 7.204, 4.207, 6.5], ["Ru", 2.55, 5.109, 6.5], ["Ru", 5.127, 6.011, 6.5], ["Ru", 7.704, 6.913, 6.5], ["Ru", 3.049, 7.815, 6.5], ["Ru", 5.626, 8.716, 6.5], ["Ru", 8.203, 9.618, 6.5], ["Ru", 3.548, 10.52, 6.5], ["Ru", 6.125, 11.422, 6.5], ["Ru", 7.026, 9.614, 23.801], ["Ru", 4.594, 6.232, 23.801], ["Ru", 2.162, 2.85, 23.801], ["Ru", 9.457, 12.996, 23.801], ["Ru", 4.626, 11.305, 23.801], ["Ru", 2.194, 7.923, 23.801], ["Ru", 6.994, 4.541, 23.801], ["Ru", 4.562, 1.159, 23.801], ["Al", 4.61, 8.768, 23.801], ["Al", 2.178, 5.386, 23.801], ["Al", 6.978, 2.004, 23.801], ["Al", 7.042, 12.15, 23.801], ["Al", 2.21, 10.459, 23.801], ["Al", 7.01, 7.077, 23.801], ["Al", 4.578, 3.695, 23.801], ["Al", 2.146, 0.313, 23.801], ["Ru", 5.81, 7.923, 25.932], ["Ru", 3.378, 4.541, 25.932], ["Ru", 0.946, 1.159, 25.932], ["Ru", 8.241, 11.305, 25.932], ["Ru", 3.41, 9.614, 25.932], ["Ru", 8.209, 6.232, 25.932], ["Ru", 5.778, 2.85, 25.932], ["Ru", 5.842, 12.996, 25.932], ["Al", 3.394, 7.077, 25.932], ["Al", 0.962, 3.695, 25.932], ["Al", 5.762, 0.313, 25.932], ["Al", 5.826, 10.459, 25.932], ["Al", 8.225, 8.768, 25.932], ["Al", 5.794, 5.386, 25.932], ["Al", 3.362, 2.004, 25.932], ["Al", 3.426, 12.15, 25.932], ["Ru", 8.698, 12.431, 14.973], ["Ru", 4.036, 13.157, 15.005], ["Ru", 4.231, 0.583, 14.973], ["Ru", 6.693, 1.509, 14.991], ["Ru", 2.006, 2.497, 15.013], ["Ru", 4.571, 3.249, 14.942], ["Ru", 7.211, 4.186, 15.046], ["Ru", 2.424, 5.079, 14.919], ["Ru", 5.078, 5.994, 14.836], ["Ru", 7.725, 6.932, 14.921], ["Ru", 3.019, 7.848, 14.926], ["Ru", 5.689, 8.742, 15.042], ["Ru", 8.2, 9.602, 14.955], ["Ru", 3.679, 10.484, 15.007], ["Ru", 6.167, 11.443, 14.994], ["Ru", 0.022, 0.016, 12.864], ["Ru", 2.583, 0.914, 12.82], ["Ru", 5.156, 1.809, 12.841], ["Ru", 7.714, 2.713, 12.921], ["Ru", 3.049, 3.599, 12.85], ["Ru", 5.635, 4.479, 12.813], ["Ru", 8.194, 5.401, 12.827], ["Ru", 3.536, 6.323, 12.821], ["Ru", 6.138, 7.236, 12.8], ["Ru", 1.499, 8.138, 12.85], ["Ru", 4.09, 9.031, 12.824], ["Ru", 6.671, 9.914, 12.866], ["Ru", 2.036, 10.849, 12.817], ["Ru", 4.592, 11.714, 12.887], ["Ru", 7.16, 12.634, 12.898], ["Ru", 8.702, 12.333, 10.745], ["Ru", 4.054, 13.22, 10.733], ["Ru", 4.132, 0.593, 10.741], ["Ru", 6.709, 1.502, 10.717], ["Ru", 2.036, 2.403, 10.738], ["Ru", 4.624, 3.299, 10.711], ["Ru", 7.205, 4.191, 10.721], ["Ru", 2.54, 5.107, 10.722], ["Ru", 5.119, 6.003, 10.707], ["Ru", 7.707, 6.919, 10.71], ["Ru", 3.048, 7.819, 10.698], ["Ru", 5.632, 8.729, 10.725], ["Ru", 8.204, 9.627, 10.707], ["Ru", 3.559, 10.527, 10.729], ["Ru", 6.13, 11.42, 10.705], ["Ru", 0.911, 1.086, 17.296], ["Ru", 7.917, 11.173, 17.369], ["Ru", 7.509, 8.356, 17.22], ["Ru", 3.63, 4.525, 17.318], ["Ru", 5.892, 2.808, 17.301], ["Ru", 5.719, 12.87, 17.301], ["Ru", 1.379, 6.065, 17.309], ["Al", 5.686, 0.246, 17.344], ["Al", 5.453, 10.193, 17.342], ["Al", 1.116, 3.614, 17.408], ["Al", 3.465, 2.012, 17.486], ["Al", 3.284, 12.019, 17.424], ["Al", 3.666, 7.56, 17.575], ["Al", 6.04, 5.776, 17.52], ["Ru", 9.44, 12.989, 19.456], ["Ru", 6.975, 9.622, 19.511], ["Ru", 4.587, 6.282, 19.486], ["Ru", 2.217, 2.834, 19.497], ["Ru", 4.596, 1.156, 19.497], ["Ru", 4.649, 11.261, 19.471], ["Ru", 2.086, 7.979, 19.432], ["Ru", 7.057, 4.559, 19.445], ["Al", 7.021, 12.203, 19.602], ["Al", 4.572, 8.775, 19.746], ["Al", 2.237, 5.35, 19.612], ["Al", 7.014, 2.009, 19.541], ["Al", 2.144, 0.299, 19.547], ["Al", 2.292, 10.549, 19.674], ["Al", 6.979, 7.049, 19.657], ["Al", 4.648, 3.703, 19.569], ["Ru", 8.217, 11.309, 21.68], ["Ru", 5.814, 7.926, 21.705], ["Ru", 3.406, 4.53, 21.687], ["Ru", 0.951, 1.157, 21.655], ["Ru", 5.832, 13.008, 21.683], ["Ru", 3.378, 9.615, 21.714], ["Ru", 8.233, 6.23, 21.676], ["Ru", 5.796, 2.846, 21.665], ["Al", 5.8, 10.472, 21.719], ["Al", 3.391, 7.078, 21.68], ["Al", 0.977, 3.695, 21.655], ["Al", 5.769, 0.309, 21.668], ["Al", 3.416, 12.158, 21.662], ["Al", 8.214, 8.771, 21.715], ["Al", 5.818, 5.38, 21.655], ["Al", 3.373, 2.001, 21.665], ["N", 8.574, 9.517, 18.325], ["N", 4.15, 8.977, 16.368], ["N", 2.562, 0.867, 16.095], ["N", 5.488, 4.443, 16.176], ["N", 6.144, 7.144, 16.105], ["N", 2.057, 10.885, 16.008], ["N", 3.106, 6.293, 16.284]]}, "run_times": ["r²SCAN relaxation of a bulk crystal, in our DFT code (2 atoms): 8 s on 8 vCPUs (AMD EPYC).", "r²SCAN relaxation of a bulk crystal, in our DFT code (2 atoms): 8 s on 16 vCPUs (AMD EPYC).", "r²SCAN relaxation of the bulk crystals on their common plane lattice, in our DFT code (2 atoms): 106 s on 16 vCPUs (AMD EPYC 9755).", "search for the stack's forms with the learned potentials PET-MAD-XS and PET-MAD, 13 runs (160 to 162 atoms): 1,577 to 4,381 s each on 16 vCPUs (AMD EPYC, Intel Xeon).", "r²SCAN relaxation of the stack, in our DFT code, 10 runs (159 to 162 atoms): 260 to 2,096 s each on 32 vCPUs (AMD EPYC, AMD EPYC 9755, Intel Xeon).", "r²SCAN single point of a strained bulk crystal, in our DFT code, 2 runs (2 atoms): 42 to 59 s each on 16 vCPUs (AMD EPYC, Intel Xeon).", "r²SCAN relaxation of the stack, in our DFT code, 3 runs (158 to 160 atoms): 29 to 30 s each on one H100.", "r²SCAN single point, in our DFT code, 3 runs (160 atoms): 125 to 133 s each on one H100.", "search for the weakest cut with the learned potentials PET-MAD-XS and PET-MAD, 2 runs (160 atoms): 320 to 573 s each on 16 vCPUs (Intel Xeon).", "r²SCAN relaxation of one of the parted halves, in our DFT code, 12 runs (77 to 83 atoms): 102 to 441 s each on 16 vCPUs (AMD EPYC, Intel Xeon, Intel Xeon 6975P-C).", "r²SCAN single point, in our DFT code, 2 runs (78 to 82 atoms): 1,314 to 1,568 s each on 16 vCPUs (AMD EPYC 9R45).", "PBEsol relaxation of a bulk crystal, in our DFT code (2 atoms): 10 s on 8 vCPUs (AMD EPYC).", "PBEsol relaxation of a bulk crystal, in our DFT code (2 atoms): 12 s on 16 vCPUs (AMD EPYC).", "PBEsol single point, in our DFT code (78 atoms): 1,093 s on 16 vCPUs (Intel Xeon).", "RPBE relaxation of a bulk crystal, in our DFT code (2 atoms): 10 s on 8 vCPUs (AMD EPYC).", "RPBE relaxation of a bulk crystal, in our DFT code (2 atoms): 10 s on 16 vCPUs (AMD EPYC).", "RPBE single point, in our DFT code (78 atoms): 1,306 s on 16 vCPUs (Intel Xeon).", "PBEsol single point, in our DFT code, 2 runs (82 to 160 atoms): 20 to 35 s each on one H100.", "RPBE single point, in our DFT code, 2 runs (82 to 160 atoms): 20 to 36 s each on one H100.", "r²SCAN transmission in our DFT code, 3 runs (315 atoms): 247 to 266 s each on one H100.", "PBEsol transmission in our DFT code (315 atoms): 244 s on one H100.", "LAK transmission in our DFT code (315 atoms): 298 s on one H100."]}